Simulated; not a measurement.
{"formula": "In2CrF5", "space_group": "P-1", "property": "magnetic ground state among collinear orders", "method": {"name": "r²SCAN+U+rVV10 (U = 1 eV on Cr)", "program": "dft", "known_error": "On oxides and halides with a U in our tests, it told rightly whether a magnet has a net moment or is an antiferromagnet in 158 of 184, missed measured ordered moments by 0.3 μB on average, and gave an order to 10 of 11 that really have none. Its competing phases and elements may have used any of our builds. Put on one zero, their energies agreed within 0.13 meV per atom in nine of ten, but about one magnetic run in fifty ended in another state."}, "notes": ["The moments are spins alone, and a site's is that within a sphere whose radius is about 0.4 of its atom's shortest bond.", "A label such as Cr1 counts that element's sites, in the structure's order.", "In our tests on five chlorides and bromides, the gap in r²SCAN with a U was up to 1.5 eV too narrow. We have tested no fluoride, whose gap may be several eV too narrow."], "caution": "Some of these results are doubtful; see the notes after them.", "values": {"magnetic_order": "ferromagnetic", "kind_of_order_is_decided_in_this_method": false, "net_moment_μB_per_formula_unit": 3.0, "magnetisation_T": 0.29, "site_moments_μB": {"Cr1": 2.4, "Cr2": 2.41}, "list_of_orders": [{"order": "parallel spins", "energy_meV_per_magnetic_atom": 0}, {"order": "spins opposed in none of the Cr1–Cr2 pairs at 3.63 Å, all of the Cr1–Cr1 pairs at 5.50 Å and none of the Cr1–Cr2 pairs at 6.71 Å", "energy_meV_per_magnetic_atom": 0.2}, {"order": "spins opposed in none of the Cr1–Cr2 pairs at 3.63 Å, none of the Cr1–Cr1 pairs at 5.50 Å and all of the Cr1–Cr2 pairs at 6.71 Å", "energy_meV_per_magnetic_atom": 0.2}, {"order": "spins opposed in all of the Cr1–Cr2 pairs at 3.63 Å, none of the Cr1–Cr1 pairs at 5.50 Å and none of the Cr1–Cr2 pairs at 6.71 Å", "energy_meV_per_magnetic_atom": 1.4}]}, "structure": {"cell": {"a": 5.505, "b": 7.258, "c": 7.449, "alpha": 114.78, "beta": 108.3, "gamma": 97.86}, "sites": [["In", "2i", 0.3155, 0.1075, 0.6271], ["In", "2i", 0.3366, 0.6521, 0.6723], ["Cr", "1a", 0, 0, 0], ["Cr", "1c", 0, 0.5, 0], ["F", "2i", 0.1466, 0.3866, 0.7916], ["F", "2i", 0.1415, 0.7784, 0.0319], ["F", "2i", 0.1866, 0.1883, 0.3044], ["F", "2i", 0.3079, 0.1105, 0.9674], ["F", "2i", 0.341, 0.5643, 0.2248]], "relaxed_in": "r²SCAN+U+rVV10 (U = 1 eV on Cr)", "starting_structure": "a guess, made by putting other elements into another crystal's structure, and relaxing or resizing it with learned potentials"}, "ground_state": {"method": "r²SCAN+U+rVV10", "program": "dft", "energy_above_hull_meV_per_atom": 15}, "notes_on_the_results": {"notes": ["By their coarse meshes of k-points, the list's energies can be several meV off.", "The magnetic order is undecided, since the lowest states are too close to rank with confidence. One of them has opposed spins and no net moment, and the values are for another.", "This is the lowest state found from 13 collinear starts. The list's distances and energies, per Cr, are from rougher runs with fewer k-points, on the structure relaxed from parallel spins. With the full k-points, and relaxed only where that promised a gain, the best other state lies 0.2 meV per Cr higher. The gap depends on the order: in r²SCAN+U+rVV10 and on the same k-points, another state, with opposed spins and no net moment, has a gap that is 0.12 eV wider. In the rougher runs, an opposed order at +1.6 meV per Cr has a gap in r²SCAN+U+rVV10 that is 0.35 eV wider than parallel spins'. The list leaves out further states, from +0.3 up.", "The electrons with a U may settle in several states, and this is the lowest that a search found in this cell."]}}